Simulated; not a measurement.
{"formula": "Ag2Au3Zn4", "space_group": "C2/m", "property": "Mössbauer parameters", "of": {"nucleus": "197Au"}, "method": {"name": "r²SCAN", "program": "dft", "known_error": "Those of linear gold(I) were 11 to 38% too small, and those of square-planar gold(III) up to 1.9 mm/s off, most of all where the measured one is near zero."}, "notes": ["Spin–orbit coupling is left out, which can move the gradients at and beside Au. In our tests it moved some heavy elements' by next to nothing, and Bi's in Bi₂Se₃ by over half.", "The line was fitted to shifts from −1.47 to +2.45 mm/s, so one outside that range may be further off."], "caution": "Some of these results are doubtful; see the notes after them.", "values": {"sites": {"Au1": {"isomer_shift_mm_per_s": null, "quadrupole_splitting_mm_per_s": 0.68, "Vzz_1e21_V_per_m2": 6.36, "asymmetry": 0.14, "Vzz_axis": "towards a neighbouring Zn"}, "Au2": {"isomer_shift_mm_per_s": null, "quadrupole_splitting_mm_per_s": 0.11}}}, "structure": {"cell": {"a": 7.642, "b": 4.474, "c": 8.335, "beta": 88.74}, "sites": [["Ag", "4i", 0.3322, 0, 0.7722], ["Au", "2a", 0, 0, 0], ["Au", "4i", 0.3327, 0, 0.4151], ["Zn", "4i", -0.0005, 0, 0.3347], ["Zn", "4i", 0.3338, 0, 0.0979]], "relaxed_in": "r²SCAN", "starting_structure": "a calculated one from the Alexandria database"}, "ground_state": {"method": "r²SCAN", "program": "dft", "energy_above_hull_meV_per_atom": 15, "magnetic_order": "none"}, "notes_on_the_results": {"notes": ["The parameters are for atoms at rest. Velocities are for the γ ray of 77.3 keV. The splitting has the sign of eQVzz, for the ground level's tabulated quadrupole moment Q of +547 mb (Stone, IAEA, INDC(NDS)-0833, 2021). A site's number counts its element's sites in the structure's order.", "At Au1 the isomer shift comes out as +3.17 mm/s.", "At Au1, a coarser mesh of k-points changes the quadrupole splitting by 0.04 mm/s.", "At Au2 the isomer shift comes out as +1.81 mm/s.", "At Au2, a coarser mesh of k-points changes the quadrupole splitting by 0.06 mm/s.", "At Au2 the asymmetry is so near 1 that the quadrupole splitting and Vzz have no sign.", "So its gradient, in 10²¹ V/m², isn't given as a value: Vzz = ±0.92 and η = 0.98.", "By Löwdin's projections in the DFT code, Au1's d orbitals hold 9.78 electrons, and dxy + dx²−y² − (dxz + dyz)/2 − dz² is −0.02, with z along the axis of Vzz; Au2's d orbitals hold 9.78 electrons, and dxy + dx²−y² − (dxz + dyz)/2 − dz² is 0.00, with z along the axis of Vzz. These counts move charge from anions to cations, so they compare only between sites with like neighbours, and to about 0.03 electron. A positive imbalance makes Vzz more positive, but uneven p orbitals, which aren't counted, often outweigh it.", "The isomer shift is against a source in Pt, from the density at the nucleus by a straight line that is fitted to the measured shifts of 12 sites. It misses those by nearly a fifth of their range, so the shift isn't given as a value."]}, "run_times": {"this_property": ["r²SCAN single point with electric field gradients (9 atoms, 2,625 k-points): 57 s on 16 vCPUs (Intel Xeon).", "r²SCAN single point with electric field gradients on a coarser k-mesh as a check (9 atoms, 1,350 k-points): 2.2 min on 4 vCPUs (Intel Xeon).", "r²SCAN single point (9 atoms, 605 k-points): 17 s on 16 vCPUs (AMD EPYC).", "Together these used 29 vCPU-minutes."]}}